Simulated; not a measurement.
{"formula": "K4Al2Nb11O20F", "space_group": "I4/mmm", "property": "Bader charges", "method": {"name": "r²SCAN, with Bader's analysis of the density", "program": "our DFT code", "known_error": "In our tests on over 100 crystals, our DFT code's and VASP's mean charges of an element differed by 0.01 e in the median, and by about 0.3 e at most, in perchlorates, where our DFT code's match a calculation with all the electrons."}, "notes": ["Sites are numbered by element in the order of the structure's list, and are given only where an element's atoms differ by 0.05 e or more.", "A Bader charge is not an oxidation state: in a salt it's usually smaller, and in an alloy it also counts how the atoms share the space.", "Our own script averages the atoms' charges, and gives any maximum of the density on a bond between two like atoms of a non-metal or metalloid to those atoms."], "structure": {"cell": {"a": 8.799, "c": 12.672}, "sites": [["K", "8i", 0.3082, 0, 0], ["Al", "4d", 0, 0.5, 0.25], ["Nb", "2b", 0, 0, 0.5], ["Nb", "4e", 0, 0, 0.1844], ["Nb", "16m", 0.1616, 0.1616, 0.3377], ["O", "8h", 0.3299, 0.3299, 0], ["O", "16m", 0.1655, 0.1655, 0.1748], ["O", "16n", 0, 0.339, 0.3342], ["F", "2a", 0, 0, 0]], "relaxed_in": "r²SCAN", "starting_structure": "a calculated one from the Materials Project"}, "values": {"mean_charges_e": {"K": 0.87, "Al": 2.56, "Nb": 1.77, "O": -1.36, "F": -0.84}, "charges_of_unlike_sites_e": {"Nb1": 1.17, "Nb2": 1.75, "Nb3": 1.85, "O1": -1.29, "O2": -1.29, "O3": -1.46}, "mean_basin_volumes_Å3": {"K": 17.9, "Al": 3.6, "Nb": 11.8, "O": 13.4, "F": 13.3}}, "ground_state": {"method": "r²SCAN", "program": "our DFT code", "energy_above_hull_meV_per_atom": 0, "magnetic_order": "none"}, "notes_on_the_results": {"notes": ["The remaining notes are on the crystal's structure and ground state.", "At its size, the gap in r²SCAN is typically 20 to 40% too narrow, by our tests, and can be under half the real one."]}, "run_times": {"this_property": ["Our DFT code, r²SCAN single point with Bader charges (38 atoms, 75 k-points): 17 s on 16 vCPUs (AMD EPYC)."]}}